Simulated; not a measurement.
{"material": "amorphous Ca₄₀Zr₄₀Cu₂₀", "nominal_atomic_percent": {"Ca": 40.0, "Cu": 20.0, "Zr": 40.0}, "how_its_cells_were_made": "The learned potential PET-MAD-S 1.6 cooled 6 melts of about 100 atoms (starting temperature 1900 to 2200 K) at 21 to 24 K/ps, with its pressure corrected to DFT's, to 45% of their starting temperature, and then to 300 K in a few ps. VASP, in r²SCAN at one k-point, without spin, then relaxed each glass's atoms and volume at 0 K. So fast a quench leaves more disorder than a real glass has, and the composition may really crystallise or unmix.", "caution": "Some of these results are doubtful; see the notes after them.", "cell": "Number 2 of 6. One cell's values scatter about the glass's.", "atoms_in_the_cell": {"Ca": 40, "Cu": 20, "Zr": 40}, "structure": {"method": "A learned potential's quench, relaxed in r²SCAN by VASP.", "cubic_cell_side_angstrom": 14.065, "positions_angstrom": {"Ca": [[6.49, 1.02, 7.6], [1.05, 2.18, 3.56], [7.83, 3.23, 4.74], [7.65, 8.61, 7.19], [2.45, 7.64, 4.82], [4.06, 3.07, 13.26], [3.09, 5.4, 2.11], [10.04, 1.73, 9.65], [8.19, 10.43, 4.06], [10.75, 6.98, 8.53], [11.52, 3.63, 6.93], [9.65, 6.45, 4.89], [5.08, 5.73, 11.06], [8.85, 8.1, 0.82], [3.43, 2.65, 9.26], [9.81, 13.81, 6.74], [10.65, 12.39, 1.36], [4.62, 6.64, 7.6], [7.87, 4.73, 8.3], [3.89, 3.73, 5.63], [13.65, 5.19, 4.09], [6.33, 14.06, 13.74], [13.16, 8.21, 6.09], [9.87, 1.81, 0.04], [11.76, 8.56, 2.89], [10.97, 4.86, 1.77], [7.19, 4.38, 1.03], [5.16, 7.39, 0.04], [4.67, 1.91, 2.61], [11.58, 1.46, 3.76], [8.75, 11.32, 12.6], [0.85, 5.58, 7.84], [2.28, 7.69, 10.26], [9.72, 5.53, 12.11], [7.91, 13.96, 3.2], [5.87, 10.74, 1.09], [5.98, 7.24, 3.85], [7.45, 8.36, 11.0], [7.07, 2.53, 11.3], [11.64, 11.64, 4.75]], "Cu": [[13.94, 11.06, 6.86], [8.41, 13.79, 11.12], [11.11, 9.71, 13.87], [11.3, 4.47, 10.1], [12.58, 1.06, 7.95], [10.64, 13.98, 12.09], [3.74, 12.34, 13.57], [3.5, 8.67, 2.07], [13.55, 8.5, 9.05], [12.85, 2.77, 1.43], [11.79, 2.1, 11.78], [6.09, 13.98, 10.61], [4.45, 13.1, 1.95], [9.25, 9.84, 9.36], [4.36, 9.27, 6.38], [8.96, 11.13, 7.04], [13.88, 5.6, 1.27], [12.45, 12.76, 7.92], [4.56, 8.71, 11.53], [10.26, 9.16, 5.72]], "Zr": [[1.82, 9.5, 7.74], [10.49, 12.21, 9.91], [4.38, 12.72, 8.82], [1.52, 4.48, 11.44], [13.49, 10.59, 0.92], [2.46, 11.07, 10.41], [13.49, 3.13, 9.84], [5.04, 13.34, 4.56], [0.09, 13.57, 5.88], [0.97, 12.45, 12.74], [2.83, 9.62, 13.34], [12.43, 7.43, 13.75], [13.53, 11.03, 9.8], [13.14, 0.71, 13.74], [13.17, 6.49, 10.9], [4.89, 9.8, 8.98], [1.32, 13.55, 8.77], [11.31, 9.18, 11.1], [1.49, 6.58, 13.21], [13.01, 0.01, 10.47], [6.1, 11.64, 6.56], [11.4, 10.27, 7.8], [2.33, 11.26, 1.59], [14.01, 13.16, 2.25], [2.2, 0.4, 0.57], [0.7, 2.21, 7.15], [3.01, 0.59, 6.56], [1.07, 3.38, 0.38], [1.21, 1.64, 11.88], [0.16, 9.34, 12.32], [0.81, 10.62, 4.07], [2.87, 11.8, 6.37], [12.21, 11.82, 12.45], [2.31, 13.29, 3.84], [0.88, 8.17, 1.64], [3.52, 13.96, 11.37], [4.21, 10.44, 4.02], [12.91, 4.22, 12.85], [7.42, 11.89, 9.2], [5.25, 11.38, 11.58]]}}, "density": {"method": "The volume that VASP's r²SCAN gave after the learned potential's quench.", "known_error": "Against 31 measured amorphous metals it was 3% high on average, and its root-mean-square error in a change was 9%.", "g_per_cm3": 3.89}, "resistivity": {"method": "Calculated by the Kubo–Greenwood formula, in r²SCAN without spin, by our plane-wave PAW DFT code, at 500 eV on a shifted 3×3×3 mesh. The formula's delta function is broadened to a half-width of 0.1 eV at 1/e of its height. The conductivity is averaged over the axes. The structure is VASP's relaxed one, with no thermal motion, so the temperature enters only by the Fermi function. Spin–orbit coupling, localisation beyond the cell, and a real sample's impurities, voids and surfaces are left out.", "known_error": "It narrowly missed our bar on 93 measured amorphous metals with under 40% of Mn, Fe and Co. It was about 10% low on average, and the root-mean-square error of the logarithm was 26% (32% among films), against 53% for one constant. By a split made afterwards, the 71 that are based on transition metals give 21% against 28%, with 83% of clearly different pairs in the right order, where our bar is 85%. All ten that measure over 300 µΩ cm came out at 0.4 to 0.7 of that. Only one of the 93 held nitrogen, and none was a boride or phosphide of an early transition metal.", "at_300_k_microohm_cm": 176.0, "at_other_broadenings_microohm_cm": {"0.05 eV": 179.0, "0.2 eV": 171.0, "0.4 eV": 174.0}, "notes_on_the_results": {"cautions": ["Among the checked alloys that were calculated at 100 to 200 µΩ cm, one constant did as well as this method (22%), so a small difference from another such alloy may not be real."]}}, "density_of_states": {"method": "Our sums over the same levels, in r²SCAN without spin, by our plane-wave PAW DFT code, each broadened by exp(−x²/s²) with s = 0.15 eV, and counting both spins.", "known_error": "It wasn't checked against measurements. A measured Sommerfeld coefficient is larger than the bare one, by the electrons' coupling to vibrations and spins.", "at_the_fermi_level_per_ev_and_atom": 1.0}, "notes_on_the_results": {"caution": ["Some or all of this alloy's cells have partly unmixed, into domains about as wide as a cell. So the values can depend on the cell's size, and needn't be a uniform glass's."]}, "run_times": ["r²SCAN ground state and Kubo–Greenwood sums in our DFT code (100 atoms): 639 s on 16 vCPUs (AMD EPYC)."]}